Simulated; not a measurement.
{"series": "Core levels after adsorption of Ta(NMe2)5 on hydroxylated crystalline oxides", "what_changes": "the oxide", "about": "These values are gathered from the members' own records, and the series may have further members that aren't given here. A pair of members is compared in the methods that have both. The methods disagree on it if two put it in opposite orders, each by more than any stated margin, and it's otherwise too close to tell if one is within that margin. Signs are counted likewise. A percentage is null where the mean size is within the margin. Agreement between methods doesn't show that they're right.", "quantities": [{"quantity": "Ta 4f7/2 binding energy from the clean face's vacuum level, in eV", "methods_and_checks": ["Plane-wave PAW DFT in VASP 6.6.1, as the difference of total energies with and without a core hole, corrected on a surface for the hole's periodic images. Each functional takes the same structure, which r²SCAN+rVV10 in our DFT code relaxed, mostly from a learned potential's proposal. Each element's binding energies are tied to one measured line, so the functionals' agreement on their size shows little, and it's their changes between members that test them. The runs have a frozen core, and on our test molecules r²SCAN's 2p shifts of Al, Si, P and S were on average 6 to 7% larger than all-electron PySCF's, by up to 0.6 eV, and some metals' were off by as large a share or more. A small shift whose initial- and final-state parts nearly cancel can be off by a larger one. A member with unlike atoms of an element gives the sort that its note names. Unless the quantity names an element, that atom can be of another element from one member to the next, as the one that binds comes first. Outside metals each face has its own zero, its vacuum level, so a change of binding energy between faces includes that of their potentials, and spectra wouldn't show it as it stands. Members can differ in their site and coverage, and their own records have the known errors."], "members": [{"member": "hydroxylated α-Al₂O₃(0001), with 15.3 bridging OH per nm²", "note": "4f7/2 of Ta in Ta(NMe2)5 (which has no bond to the surface), bonded to 5 N; its sort is unchecked against measurements", "r²SCAN": 28.72, "HSE06": 28.68, "PBEsol": 28.2}, {"member": "α-cristobalite SiO₂(101) with 4.9 single silanols per nm²", "note": "4f7/2 of Ta in Ta(NMe2)5 (which has no bond to the surface), bonded to 5 N; its sort is unchecked against measurements", "r²SCAN": 29.42, "HSE06": 29.39, "PBEsol": 28.91}, {"member": "hydroxylated monoclinic ZrO₂(-111), with 4.5 bridging OH per nm²", "note": "4f7/2 of Ta in Ta(NMe2)5, bonded to 5 N, and to O of the surface; its sort is unchecked against measurements", "r²SCAN": 28.57, "HSE06": 28.53, "PBEsol": 28.06}, {"member": "hydroxylated monoclinic HfO₂(-111), with 2.3 terminal OH and 2.3 bridging OH per nm²", "note": "4f7/2 of Ta in Ta(NMe2)5, bonded to 5 N, and to O of the surface; its sort is unchecked against measurements", "r²SCAN": 29.17, "HSE06": 29.14, "PBEsol": 28.63}], "agreement": {"margin": 0.1, "all methods": {"on_each_member's_sign": {"agree": 4, "disagree": 0}, "on_each_pair's_order": {"agree": 6, "disagree": 0}}, "HSE06 against r²SCAN": {"on_each_member's_sign": {"agree": 4, "disagree": 0}, "on_each_pair's_order": {"agree": 6, "disagree": 0}, "mean_difference": -0.035, "mean_absolute_difference_as_percent_of_the_mean_size": 0.1, "mean_absolute_difference_in_changes_between_members_as_percent_of_their_mean_size": 1.3}, "PBEsol against r²SCAN": {"on_each_member's_sign": {"agree": 4, "disagree": 0}, "on_each_pair's_order": {"agree": 6, "disagree": 0}, "mean_difference": -0.52, "mean_absolute_difference_as_percent_of_the_mean_size": 1.8, "mean_absolute_difference_in_changes_between_members_as_percent_of_their_mean_size": 3.3}}}, {"quantity": "shift from free Ta(NMe2)5's Ta bonded to 5 N, in eV", "methods_and_checks": ["Plane-wave PAW DFT in VASP 6.6.1, as the difference of total energies with and without a core hole, corrected on a surface for the hole's periodic images. Each functional takes the same structure, which r²SCAN+rVV10 in our DFT code relaxed, mostly from a learned potential's proposal. Each element's binding energies are tied to one measured line, so the functionals' agreement on their size shows little, and it's their changes between members that test them. The runs have a frozen core, and on our test molecules r²SCAN's 2p shifts of Al, Si, P and S were on average 6 to 7% larger than all-electron PySCF's, by up to 0.6 eV, and some metals' were off by as large a share or more. A small shift whose initial- and final-state parts nearly cancel can be off by a larger one. A member with unlike atoms of an element gives the sort that its note names. Unless the quantity names an element, that atom can be of another element from one member to the next, as the one that binds comes first. Outside metals each face has its own zero, its vacuum level, so a change of binding energy between faces includes that of their potentials, and spectra wouldn't show it as it stands. Members can differ in their site and coverage, and their own records have the known errors."], "members": [{"member": "hydroxylated α-Al₂O₃(0001), with 15.3 bridging OH per nm²", "note": "4f7/2 of Ta in Ta(NMe2)5 (which has no bond to the surface), bonded to 5 N; counted from free Ta(NMe2)5's Ta bonded to 5 N; its sort is unchecked against measurements", "r²SCAN": -0.65, "HSE06": -0.66, "PBEsol": -0.7}, {"member": "α-cristobalite SiO₂(101) with 4.9 single silanols per nm²", "note": "4f7/2 of Ta in Ta(NMe2)5 (which has no bond to the surface), bonded to 5 N; counted from free Ta(NMe2)5's Ta bonded to 5 N; its sort is unchecked against measurements", "r²SCAN": 0.05, "HSE06": 0.05, "PBEsol": 0.01}, {"member": "hydroxylated monoclinic ZrO₂(-111), with 4.5 bridging OH per nm²", "note": "4f7/2 of Ta in Ta(NMe2)5, bonded to 5 N, and to O of the surface; counted from free Ta(NMe2)5's Ta bonded to 5 N; its sort is unchecked against measurements", "r²SCAN": -0.81, "HSE06": -0.81, "PBEsol": -0.84}, {"member": "hydroxylated monoclinic HfO₂(-111), with 2.3 terminal OH and 2.3 bridging OH per nm²", "note": "4f7/2 of Ta in Ta(NMe2)5, bonded to 5 N, and to O of the surface; counted from free Ta(NMe2)5's Ta bonded to 5 N; its sort is unchecked against measurements", "r²SCAN": -0.2, "HSE06": -0.2, "PBEsol": -0.27}], "agreement": {"margin": 0.1, "all methods": {"on_each_member's_sign": {"agree": 3, "disagree": 0, "too_close_to_tell": 1}, "on_each_pair's_order": {"agree": 6, "disagree": 0}}, "HSE06 against r²SCAN": {"on_each_member's_sign": {"agree": 3, "disagree": 0, "too_close_to_tell": 1}, "on_each_pair's_order": {"agree": 6, "disagree": 0}, "mean_difference": -0.0025, "mean_absolute_difference_as_percent_of_the_mean_size": 0.6, "mean_absolute_difference_in_changes_between_members_as_percent_of_their_mean_size": 1.0}, "PBEsol against r²SCAN": {"on_each_member's_sign": {"agree": 3, "disagree": 0, "too_close_to_tell": 1}, "on_each_pair's_order": {"agree": 6, "disagree": 0}, "mean_difference": -0.0475, "mean_absolute_difference_as_percent_of_the_mean_size": 11.1, "mean_absolute_difference_in_changes_between_members_as_percent_of_their_mean_size": 4.3}}}, {"quantity": "N 1s binding energy from the clean face's vacuum level, in eV", "methods_and_checks": ["Plane-wave PAW DFT in VASP 6.6.1, as the difference of total energies with and without a core hole, corrected on a surface for the hole's periodic images. Each functional takes the same structure, which r²SCAN+rVV10 in our DFT code relaxed, mostly from a learned potential's proposal. Each element's binding energies are tied to one measured line, so the functionals' agreement on their size shows little, and it's their changes between members that test them. The runs have a frozen core, and on our test molecules r²SCAN's 2p shifts of Al, Si, P and S were on average 6 to 7% larger than all-electron PySCF's, by up to 0.6 eV, and some metals' were off by as large a share or more. A small shift whose initial- and final-state parts nearly cancel can be off by a larger one. A member with unlike atoms of an element gives the sort that its note names. Unless the quantity names an element, that atom can be of another element from one member to the next, as the one that binds comes first. Outside metals each face has its own zero, its vacuum level, so a change of binding energy between faces includes that of their potentials, and spectra wouldn't show it as it stands. Members can differ in their site and coverage, and their own records have the known errors."], "members": [{"member": "hydroxylated α-Al₂O₃(0001), with 15.3 bridging OH per nm²", "note": "1s of N in Ta(NMe2)5 (which has no bond to the surface), bonded to 2 C and Ta; the mean of 4 at 402.00 and 1 at 402.74 in r²SCAN; its sort is unchecked against measurements", "r²SCAN": 402.15, "HSE06": 402.19, "PBEsol": 402.29}, {"member": "α-cristobalite SiO₂(101) with 4.9 single silanols per nm²", "note": "1s of N in Ta(NMe2)5 (which has no bond to the surface), bonded to 2 C and Ta; its sort is unchecked against measurements", "r²SCAN": 402.88, "HSE06": 402.92, "PBEsol": 403.02}, {"member": "hydroxylated monoclinic ZrO₂(-111), with 4.5 bridging OH per nm²", "note": "1s of N in Ta(NMe2)5, bonded to 2 C and Ta; its sort is unchecked against measurements", "r²SCAN": 401.66, "HSE06": 401.67, "PBEsol": 401.86}, {"member": "hydroxylated monoclinic HfO₂(-111), with 2.3 terminal OH and 2.3 bridging OH per nm²", "note": "1s of N in Ta(NMe2)5, bonded to 2 C and Ta; its sort is unchecked against measurements", "r²SCAN": 402.15, "HSE06": 402.17, "PBEsol": 402.31}], "agreement": {"margin": 0.1, "all methods": {"on_each_member's_sign": {"agree": 4, "disagree": 0}, "on_each_pair's_order": {"agree": 5, "disagree": 0, "too_close_to_tell": 1}}, "HSE06 against r²SCAN": {"on_each_member's_sign": {"agree": 4, "disagree": 0}, "on_each_pair's_order": {"agree": 5, "disagree": 0, "too_close_to_tell": 1}, "mean_difference": 0.0275, "mean_absolute_difference_as_percent_of_the_mean_size": 0.0, "mean_absolute_difference_in_changes_between_members_as_percent_of_their_mean_size": 3.0}, "PBEsol against r²SCAN": {"on_each_member's_sign": {"agree": 4, "disagree": 0}, "on_each_pair's_order": {"agree": 5, "disagree": 0, "too_close_to_tell": 1}, "mean_difference": 0.16, "mean_absolute_difference_as_percent_of_the_mean_size": 0.0, "mean_absolute_difference_in_changes_between_members_as_percent_of_their_mean_size": 5.5}}}, {"quantity": "shift from free Ta(NMe2)5's N bonded to 2 C and Ta, in eV", "methods_and_checks": ["Plane-wave PAW DFT in VASP 6.6.1, as the difference of total energies with and without a core hole, corrected on a surface for the hole's periodic images. Each functional takes the same structure, which r²SCAN+rVV10 in our DFT code relaxed, mostly from a learned potential's proposal. Each element's binding energies are tied to one measured line, so the functionals' agreement on their size shows little, and it's their changes between members that test them. The runs have a frozen core, and on our test molecules r²SCAN's 2p shifts of Al, Si, P and S were on average 6 to 7% larger than all-electron PySCF's, by up to 0.6 eV, and some metals' were off by as large a share or more. A small shift whose initial- and final-state parts nearly cancel can be off by a larger one. A member with unlike atoms of an element gives the sort that its note names. Unless the quantity names an element, that atom can be of another element from one member to the next, as the one that binds comes first. Outside metals each face has its own zero, its vacuum level, so a change of binding energy between faces includes that of their potentials, and spectra wouldn't show it as it stands. Members can differ in their site and coverage, and their own records have the known errors."], "members": [{"member": "hydroxylated α-Al₂O₃(0001), with 15.3 bridging OH per nm²", "note": "1s of N in Ta(NMe2)5 (which has no bond to the surface), bonded to 2 C and Ta; the mean of 4 at -0.77 and 1 at -0.58 in r²SCAN; counted from free Ta(NMe2)5's N bonded to 2 C and Ta (the mean of 4 such atoms, at 402.77 eV in r²SCAN, which lie from 402.74 to 402.81) and free Ta(NMe2)5's N bonded to 2 C and Ta (the one at 403.32 eV in r²SCAN, 1.45, 1.45 and 1.98 Å from its heavy neighbours); its sort is unchecked against measurements", "r²SCAN": -0.73, "HSE06": -0.75, "PBEsol": -0.76}, {"member": "α-cristobalite SiO₂(101) with 4.9 single silanols per nm²", "note": "1s of N in Ta(NMe2)5 (which has no bond to the surface), bonded to 2 C and Ta; counted from free Ta(NMe2)5's N bonded to 2 C and Ta (the mean of 5 such atoms, at 402.88 eV in r²SCAN, which lie from 402.74 to 403.32); its sort is unchecked against measurements", "r²SCAN": 0.0, "HSE06": -0.02, "PBEsol": -0.03}, {"member": "hydroxylated monoclinic ZrO₂(-111), with 4.5 bridging OH per nm²", "note": "1s of N in Ta(NMe2)5, bonded to 2 C and Ta; counted from free Ta(NMe2)5's N bonded to 2 C and Ta (the mean of 5 such atoms, at 402.88 eV in r²SCAN, which lie from 402.74 to 403.32); its sort is unchecked against measurements", "r²SCAN": -1.22, "HSE06": -1.27, "PBEsol": -1.2}, {"member": "hydroxylated monoclinic HfO₂(-111), with 2.3 terminal OH and 2.3 bridging OH per nm²", "note": "1s of N in Ta(NMe2)5, bonded to 2 C and Ta; counted from free Ta(NMe2)5's N bonded to 2 C and Ta (the mean of 5 such atoms, at 402.88 eV in r²SCAN, which lie from 402.74 to 403.32); its sort is unchecked against measurements", "r²SCAN": -0.73, "HSE06": -0.77, "PBEsol": -0.74}], "agreement": {"margin": 0.1, "all methods": {"on_each_member's_sign": {"agree": 3, "disagree": 0, "too_close_to_tell": 1}, "on_each_pair's_order": {"agree": 5, "disagree": 0, "too_close_to_tell": 1}}, "HSE06 against r²SCAN": {"on_each_member's_sign": {"agree": 3, "disagree": 0, "too_close_to_tell": 1}, "on_each_pair's_order": {"agree": 5, "disagree": 0, "too_close_to_tell": 1}, "mean_difference": -0.0325, "mean_absolute_difference_as_percent_of_the_mean_size": 4.9, "mean_absolute_difference_in_changes_between_members_as_percent_of_their_mean_size": 3.0}, "PBEsol against r²SCAN": {"on_each_member's_sign": {"agree": 3, "disagree": 0, "too_close_to_tell": 1}, "on_each_pair's_order": {"agree": 5, "disagree": 0, "too_close_to_tell": 1}, "mean_difference": -0.0125, "mean_absolute_difference_as_percent_of_the_mean_size": 3.4, "mean_absolute_difference_in_changes_between_members_as_percent_of_their_mean_size": 4.6}}}, {"quantity": "C 1s binding energy from the clean face's vacuum level, in eV", "methods_and_checks": ["Plane-wave PAW DFT in VASP 6.6.1, as the difference of total energies with and without a core hole, corrected on a surface for the hole's periodic images. Each functional takes the same structure, which r²SCAN+rVV10 in our DFT code relaxed, mostly from a learned potential's proposal. Each element's binding energies are tied to one measured line, so the functionals' agreement on their size shows little, and it's their changes between members that test them. The runs have a frozen core, and on our test molecules r²SCAN's 2p shifts of Al, Si, P and S were on average 6 to 7% larger than all-electron PySCF's, by up to 0.6 eV, and some metals' were off by as large a share or more. A small shift whose initial- and final-state parts nearly cancel can be off by a larger one. A member with unlike atoms of an element gives the sort that its note names. Unless the quantity names an element, that atom can be of another element from one member to the next, as the one that binds comes first. Outside metals each face has its own zero, its vacuum level, so a change of binding energy between faces includes that of their potentials, and spectra wouldn't show it as it stands. Members can differ in their site and coverage, and their own records have the known errors."], "members": [{"member": "hydroxylated α-Al₂O₃(0001), with 15.3 bridging OH per nm²", "note": "1s of C in Ta(NMe2)5 (which has no bond to the surface), bonded to 3 H and N; its sort is unchecked against measurements", "r²SCAN": 289.86, "HSE06": 289.88, "PBEsol": 289.81}, {"member": "α-cristobalite SiO₂(101) with 4.9 single silanols per nm²", "note": "1s of C in Ta(NMe2)5 (which has no bond to the surface), bonded to 3 H and N; its sort is unchecked against measurements", "r²SCAN": 290.52, "HSE06": 290.54, "PBEsol": 290.48}, {"member": "hydroxylated monoclinic ZrO₂(-111), with 4.5 bridging OH per nm²", "note": "1s of C in Ta(NMe2)5, bonded to 3 H and N; the mean of 9 at 289.58 and 1 at 289.79 in r²SCAN; its sort is unchecked against measurements", "r²SCAN": 289.6, "HSE06": 289.6, "PBEsol": 289.59}, {"member": "hydroxylated monoclinic HfO₂(-111), with 2.3 terminal OH and 2.3 bridging OH per nm²", "note": "1s of C in Ta(NMe2)5, bonded to 3 H and N; its sort is unchecked against measurements", "r²SCAN": 290.27, "HSE06": 290.26, "PBEsol": 290.23}], "agreement": {"margin": 0.1, "all methods": {"on_each_member's_sign": {"agree": 4, "disagree": 0}, "on_each_pair's_order": {"agree": 6, "disagree": 0}}, "HSE06 against r²SCAN": {"on_each_member's_sign": {"agree": 4, "disagree": 0}, "on_each_pair's_order": {"agree": 6, "disagree": 0}, "mean_difference": 0.0075, "mean_absolute_difference_as_percent_of_the_mean_size": 0.0, "mean_absolute_difference_in_changes_between_members_as_percent_of_their_mean_size": 3.5}, "PBEsol against r²SCAN": {"on_each_member's_sign": {"agree": 4, "disagree": 0}, "on_each_pair's_order": {"agree": 6, "disagree": 0}, "mean_difference": -0.035, "mean_absolute_difference_as_percent_of_the_mean_size": 0.0, "mean_absolute_difference_in_changes_between_members_as_percent_of_their_mean_size": 3.8}}}, {"quantity": "shift from free Ta(NMe2)5's C bonded to 3 H and N, in eV", "methods_and_checks": ["Plane-wave PAW DFT in VASP 6.6.1, as the difference of total energies with and without a core hole, corrected on a surface for the hole's periodic images. Each functional takes the same structure, which r²SCAN+rVV10 in our DFT code relaxed, mostly from a learned potential's proposal. Each element's binding energies are tied to one measured line, so the functionals' agreement on their size shows little, and it's their changes between members that test them. The runs have a frozen core, and on our test molecules r²SCAN's 2p shifts of Al, Si, P and S were on average 6 to 7% larger than all-electron PySCF's, by up to 0.6 eV, and some metals' were off by as large a share or more. A small shift whose initial- and final-state parts nearly cancel can be off by a larger one. A member with unlike atoms of an element gives the sort that its note names. Unless the quantity names an element, that atom can be of another element from one member to the next, as the one that binds comes first. Outside metals each face has its own zero, its vacuum level, so a change of binding energy between faces includes that of their potentials, and spectra wouldn't show it as it stands. Members can differ in their site and coverage, and their own records have the known errors."], "members": [{"member": "hydroxylated α-Al₂O₃(0001), with 15.3 bridging OH per nm²", "note": "1s of C in Ta(NMe2)5 (which has no bond to the surface), bonded to 3 H and N; counted from free Ta(NMe2)5's C bonded to 3 H and N; its sort is unchecked against measurements. Of its like atoms that share a line, only the one with the hole gives the shift. They differ in the gas, so a step to another member can include a change of atom.", "r²SCAN": -0.73, "HSE06": -0.73, "PBEsol": -0.76}, {"member": "α-cristobalite SiO₂(101) with 4.9 single silanols per nm²", "note": "1s of C in Ta(NMe2)5 (which has no bond to the surface), bonded to 3 H and N; counted from free Ta(NMe2)5's C bonded to 3 H and N; its sort is unchecked against measurements", "r²SCAN": -0.15, "HSE06": -0.15, "PBEsol": -0.17}, {"member": "hydroxylated monoclinic ZrO₂(-111), with 4.5 bridging OH per nm²", "note": "1s of C in Ta(NMe2)5, bonded to 3 H and N; the mean of 9 at -1.09 and 1 at -0.88 in r²SCAN; counted from free Ta(NMe2)5's C bonded to 3 H and N; its sort is unchecked against measurements", "r²SCAN": -1.07, "HSE06": -1.09, "PBEsol": -1.06}, {"member": "hydroxylated monoclinic HfO₂(-111), with 2.3 terminal OH and 2.3 bridging OH per nm²", "note": "1s of C in Ta(NMe2)5, bonded to 3 H and N; counted from free Ta(NMe2)5's C bonded to 3 H and N; its sort is unchecked against measurements", "r²SCAN": -0.4, "HSE06": -0.42, "PBEsol": -0.42}], "agreement": {"margin": 0.1, "all methods": {"on_each_member's_sign": {"agree": 4, "disagree": 0}, "on_each_pair's_order": {"agree": 6, "disagree": 0}}, "HSE06 against r²SCAN": {"on_each_member's_sign": {"agree": 4, "disagree": 0}, "on_each_pair's_order": {"agree": 6, "disagree": 0}, "mean_difference": -0.01, "mean_absolute_difference_as_percent_of_the_mean_size": 1.7, "mean_absolute_difference_in_changes_between_members_as_percent_of_their_mean_size": 2.6}, "PBEsol against r²SCAN": {"on_each_member's_sign": {"agree": 4, "disagree": 0}, "on_each_pair's_order": {"agree": 6, "disagree": 0}, "mean_difference": -0.015, "mean_absolute_difference_as_percent_of_the_mean_size": 3.4, "mean_absolute_difference_in_changes_between_members_as_percent_of_their_mean_size": 3.9}}}, {"quantity": "shift from the substrate's own line, of a surface atom that the species has changed, in eV", "methods_and_checks": ["Plane-wave PAW DFT in VASP 6.6.1, as the difference of total energies with and without a core hole, corrected on a surface for the hole's periodic images. Each functional takes the same structure, which r²SCAN+rVV10 in our DFT code relaxed, mostly from a learned potential's proposal. Each element's binding energies are tied to one measured line, so the functionals' agreement on their size shows little, and it's their changes between members that test them. The runs have a frozen core, and on our test molecules r²SCAN's 2p shifts of Al, Si, P and S were on average 6 to 7% larger than all-electron PySCF's, by up to 0.6 eV, and some metals' were off by as large a share or more. A small shift whose initial- and final-state parts nearly cancel can be off by a larger one. A member with unlike atoms of an element gives the sort that its note names. Unless the quantity names an element, that atom can be of another element from one member to the next, as the one that binds comes first. Outside metals each face has its own zero, its vacuum level, so a change of binding energy between faces includes that of their potentials, and spectra wouldn't show it as it stands. Members can differ in their site and coverage, and their own records have the known errors."], "members": [{"member": "hydroxylated monoclinic ZrO₂(-111), with 4.5 bridging OH per nm²", "note": "1s of surface O bonded to H and Zr, and to Ta of the species; its sort is unchecked against measurements", "r²SCAN": 0.77, "HSE06": 0.76, "PBEsol": 0.64}, {"member": "hydroxylated monoclinic HfO₂(-111), with 2.3 terminal OH and 2.3 bridging OH per nm²", "note": "1s of surface O bonded to H and Hf, and to Ta of the species; its sort is unchecked against measurements", "r²SCAN": 0.74, "HSE06": 0.71, "PBEsol": 0.57}], "agreement": {"margin": 0.1, "all methods": {"on_each_member's_sign": {"agree": 2, "disagree": 0}, "on_each_pair's_order": {"agree": 0, "disagree": 0, "too_close_to_tell": 1}}, "HSE06 against r²SCAN": {"on_each_member's_sign": {"agree": 2, "disagree": 0}, "on_each_pair's_order": {"agree": 0, "disagree": 0, "too_close_to_tell": 1}, "mean_difference": -0.02, "mean_absolute_difference_as_percent_of_the_mean_size": 2.6, "mean_absolute_difference_in_changes_between_members_as_percent_of_their_mean_size": null}, "PBEsol against r²SCAN": {"on_each_member's_sign": {"agree": 2, "disagree": 0}, "on_each_pair's_order": {"agree": 0, "disagree": 0, "too_close_to_tell": 1}, "mean_difference": -0.15, "mean_absolute_difference_as_percent_of_the_mean_size": 19.9, "mean_absolute_difference_in_changes_between_members_as_percent_of_their_mean_size": null}}}]}